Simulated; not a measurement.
{"formula": "K3Cu3Th2S7", "space_group": "Cmcm", "property": "formation and cohesive energy", "units": {"formation energy": "eV per atom", "cohesive energy": "eV per atom"}, "notes": ["These energies are for 0 K, without zero-point motion, and without spin–orbit coupling unless their method names it.", "The starting structure is a calculated one from the Materials Project, with 30 atoms in the primitive cell.", "Its structure was published in Pbcn, which lies within 0.1 Å of Cmcm, the group used here.", "A method without structure_from relaxed the crystal itself. Its time sums all of its runs on this crystal, with any search of magnetic orders. A method with structure_from starts from that ground state, whose runs its time leaves out, and so does one with relaxed_again_from, which then relaxes the crystal by its own method. Runs on elements and free atoms, which many crystals share, are mostly left out too. Machines differ, so like runs' times can differ severalfold. K-points are counted before symmetry."], "calculated": {"the local density approximation": [{"method": "LDA", "program": "our DFT code", "notes": ["Its PAW files were made for PBE, and in tests two programs' LDA formation energies typically differed by 0.01 eV per atom, and by 0.02 in oxides."], "values": {"formation energy": -1.385}, "vCPU_hours": 0.48, "longest_run": "Our DFT code, LDA single point with band energies (30 atoms, 20 k-points, bands at 54 k-points): 66 s on 16 vCPUs (AMD EPYC)"}], "GGAs": [{"method": "BLYP", "program": "our DFT code", "values": {"formation energy": -1.419}, "vCPU_hours": 0.35, "longest_run": "Our DFT code, BLYP relaxation (30 atoms, 20 k-points, 7 steps): 29 s on 16 vCPUs (AMD EPYC)"}, {"method": "PBE", "program": "VASP 6.6.1", "values": {"formation energy": -1.335}}, {"method": "PBE", "program": "our DFT code", "values": {"formation energy": -1.338}, "vCPU_hours": 0.26, "longest_run": "Our DFT code, PBE single point (30 atoms, 20 k-points, spin-polarised): 28 s on 4 vCPUs (AMD EPYC)"}, {"method": "PBEsol", "program": "our DFT code", "values": {"formation energy": -1.346}, "vCPU_hours": 0.27, "longest_run": "Our DFT code, PBEsol single point (30 atoms, 20 k-points, spin-polarised): 28 s on 4 vCPUs (AMD EPYC)"}, {"method": "PBEsol", "program": "VASP 6.6.1", "values": {"formation energy": -1.345}}, {"method": "revPBE", "program": "our DFT code", "values": {"formation energy": -1.293}, "vCPU_hours": 0.45, "longest_run": "Our DFT code, revPBE relaxation (30 atoms, 20 k-points, 6 steps): 48 s on 16 vCPUs (Intel Xeon)"}, {"method": "RPBE", "program": "our DFT code", "values": {"formation energy": -1.29}, "vCPU_hours": 0.34, "longest_run": "Our DFT code, RPBE single point (30 atoms, 20 k-points, spin-polarised): 29 s on 4 vCPUs (AMD EPYC)"}], "GGAs with dispersion forces": [{"method": "BEEF-vdW", "program": "VASP 6.6.1", "values": {"formation energy": -1.373}}, {"method": "optB86b-vdW", "program": "VASP 6.6.1", "values": {"formation energy": -1.406}}, {"method": "optB88-vdW", "program": "VASP 6.6.1", "values": {"formation energy": -1.457}}, {"method": "rev-vdW-DF2", "program": "VASP 6.6.1", "values": {"formation energy": -1.4}}, {"method": "rVV10", "program": "VASP 6.6.1", "values": {"formation energy": -1.392}}, {"method": "vdW-DF-cx", "program": "VASP 6.6.1", "values": {"formation energy": -1.381}}, {"method": "vdW-DF2", "program": "VASP 6.6.1", "values": {"formation energy": -1.495}}, {"method": "vdW-DF3-opt2", "program": "VASP 6.6.1", "values": {"formation energy": -1.403}}], "meta-GGAs": [{"method": "LAK", "program": "VASP 6.6.1", "values": {"formation energy": -1.583}}, {"method": "MS2", "program": "VASP 6.6.1", "values": {"formation energy": -1.371}}, {"method": "revTPSS", "program": "VASP 6.6.1", "notes": ["In our tests this functional took one or more elements, which it isn't run on, to energies that seem too low by over 0.1 eV per atom. A compound could do the same."], "values": {"formation energy": -1.321}}, {"method": "r²SCAN", "program": "our DFT code", "values": {"formation energy": -1.535, "cohesive energy": 4.65}, "vCPU_hours": 0.42, "longest_run": "Our DFT code, r²SCAN single point with band energies (30 atoms, 20 k-points, bands at 44 k-points): 22 s on 16 vCPUs (AMD EPYC)"}, {"method": "r²SCAN", "program": "VASP 6.6.1", "values": {"formation energy": -1.54, "cohesive energy": 4.65}}, {"method": "r²SCAN+D4", "program": "our DFT code", "values": {"formation energy": -1.526}, "vCPU_hours": 0.65, "longest_run": "Our DFT code, r²SCAN+D4 relaxation (30 atoms, 20 k-points, 6 steps): 60 s on 16 vCPUs (Intel Xeon)"}, {"method": "r²SCAN+rVV10", "program": "our DFT code", "values": {"formation energy": -1.534, "cohesive energy": 4.83}, "vCPU_hours": 0.45, "longest_run": "Our DFT code, r²SCAN+rVV10 single point (30 atoms, 54 k-points): 25 s on 16 vCPUs (AMD EPYC)"}, {"method": "r²SCAN-L", "program": "VASP 6.6.1", "notes": ["In our tests this functional took one or more elements, which it isn't run on, to energies that seem too low by over 0.1 eV per atom. A compound could do the same."], "values": {"formation energy": -1.495}}, {"method": "SCAN", "program": "VASP 6.6.1", "values": {"formation energy": -1.522}}, {"method": "r²SCAN+rVV10, corrected for spin–orbit coupling", "program": "our DFT code", "structure_from": "r²SCAN+rVV10", "spin_orbit_shift_from": {"formation energy": "r²SCAN+rVV10+SOC in our DFT code"}, "values": {"formation energy": -1.532}, "vCPU_hours": 0.13, "longest_run": "Our DFT code, r²SCAN+rVV10+SOC single point with band energies (30 atoms, 15 k-points, bands at 9 k-points): 30 s on 16 vCPUs (AMD EPYC)"}, {"method": "r²SCAN, corrected for spin–orbit coupling", "program": "our DFT code", "structure_from": "r²SCAN", "spin_orbit_shift_from": {"formation energy": "r²SCAN+SOC in our DFT code"}, "values": {"formation energy": -1.533}, "vCPU_hours": 0.12, "longest_run": "Our DFT code, r²SCAN+SOC single point with band energies (30 atoms, 15 k-points, bands at 9 k-points): 27 s on 16 vCPUs (AMD EPYC)"}], "hybrid functionals": [{"method": "B3LYP", "program": "our DFT code", "values": {"formation energy": -1.577}, "vCPU_hours": 2.8, "longest_run": "Our DFT code, B3LYP relaxation (30 atoms, 12 k-points, 6 steps): 3.6 min on 32 vCPUs (AMD EPYC)"}, {"method": "HSE06", "program": "our DFT code", "values": {"formation energy": -1.498}, "vCPU_hours": 2.0, "longest_run": "Our DFT code, HSE06 relaxation (30 atoms, 12 k-points, 5 steps): 2.0 min on 32 vCPUs (Intel Xeon)"}, {"method": "HSE06+D3", "program": "our DFT code", "values": {"formation energy": -1.533}, "vCPU_hours": 2.7, "longest_run": "Our DFT code, HSE06+D3 relaxation (30 atoms, 12 k-points, 5 steps): 3.6 min on 32 vCPUs (Intel Xeon)"}, {"method": "HSEsol", "program": "our DFT code", "values": {"formation energy": -1.509}, "vCPU_hours": 8.8, "longest_run": "Our DFT code, HSEsol relaxation (30 atoms, 12 k-points, 6 steps): 12 min on 32 vCPUs (AMD EPYC)"}, {"method": "PBE0", "program": "our DFT code", "values": {"formation energy": -1.521}, "vCPU_hours": 2.0, "longest_run": "Our DFT code, PBE0 relaxation (30 atoms, 12 k-points, 5 steps): 1.9 min on 32 vCPUs (AMD EPYC)"}, {"method": "r²SCAN0", "program": "our DFT code", "values": {"formation energy": -1.651}, "vCPU_hours": 3.0, "longest_run": "Our DFT code, r²SCAN0 relaxation (30 atoms, 12 k-points, 5 steps): 2.9 min on 32 vCPUs (Intel Xeon)"}, {"method": "r²SCANh", "program": "our DFT code", "values": {"formation energy": -1.583}, "vCPU_hours": 1.9, "longest_run": "Our DFT code, r²SCANh single point (30 atoms, 20 k-points): 96 s on 32 vCPUs (Intel Xeon)"}, {"method": "HSE06, corrected for spin–orbit coupling", "program": "our DFT code", "structure_from": "HSE06", "spin_orbit_shift_from": {"formation energy": "r²SCAN+SOC in our DFT code"}, "values": {"formation energy": -1.496}, "vCPU_hours": 2.1, "longest_run": "Our DFT code, HSE06+SOC single point (30 atoms, 12 k-points): 3.5 min on 32 vCPUs (Intel Xeon)"}]}, "without_a_value": [{"methods": ["revPBE+D3 in our DFT code"]}, {"methods": ["r²SCAN+D3 in our DFT code"]}, {"methods": ["AM05 in VASP"], "why": "It ran, and gave no value of this that we count. Its report says: Elemental S couldn't be calculated in AM05, so there is no formation energy."}, {"methods": ["r²SCAN in ABINIT"], "why": "Our set-up doesn't run it."}, {"methods": ["PBE+D3 in our DFT code"]}, {"methods": ["OFR2 in VASP"], "why": "Our set-up doesn't run it."}]}